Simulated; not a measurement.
{"title": "A matched pair for the selective deposition of Mo: MoCl₅, with Si(nPr)(OMe)₃ as the inhibitor, on Mo(110) and on Si₃N₄", "precursor": "MoCl₅ [molybdenum pentachloride]", "inhibitor": "Si(nPr)(OMe)₃ [trimethoxy(propyl)silane]", "co-reactant": "H₂ [hydrogen]", "series": ["Selective deposition: each precursor, after Si(nPr)(OMe)₃ [trimethoxy(propyl)silane], on two surfaces. The first is bare Mo(110), and the second is amorphous Si₃N₄ with 4.3 NH₂ and 4.3 NH per nm²", "Selective deposition: MoCl₅ [molybdenum pentachloride], after each inhibitor, on two surfaces. The first is bare Mo(110), and the second is amorphous Si₃N₄ with 4.3 NH₂ and 4.3 NH per nm²", "Selective deposition: MoCl₅ [molybdenum pentachloride], after Si(nPr)(OMe)₃ [trimethoxy(propyl)silane], on two surfaces. The first is bare Mo(110), and the second is each member in turn"], "method": "Plane-wave PAW DFT, on periodic slabs. Learned potentials quenched any glass and proposed the poses and paths, and r²SCAN+rVV10 refined the lowest, so it gives the structures, bond lengths and charges. The other functionals' energies are single points on those structures, with hybrids only where the slab has a gap. A lower pose or path may exist, and only a few sorts of first reaction were searched. On a layer those were up to three sorts at what is left of the surface, and one attack on the inhibitor.", "known_errors": "Such calculations failed our test of whether they predict a measured selectivity. A kinetic rule, which we fixed beforehand, turned their energies into a call of growth on one surface, on the other, or with no selectivity. It was right for 22 of 50 published cases (44%), where always saying “no selectivity” is right for 25. Of the 25 selective cases it got 6 and had 3 backwards, and it called 9 of the other 25 selective. Where all the functionals agreed it was right for 19 of 38. On 24 further cases it got 11, as does that same guess. This tests the slabs, the energies and that rule together, and says nothing of any one energy's accuracy. The simpler comparisons of rates that are given here weren't tested themselves, and neither they nor the methods' agreement should be read as a forecast of whether or where a film grows. Each surface is one small, ideal patch, which is taken to stay as it is. A rate is that of the most reactive site that was found, however scarce, so a face with few such sites can seem as reactive as one with many. Steps, grain boundaries, dirt, later reactions, the precursor's decomposition in the gas and the growth of nuclei are left out, so a ratio of first steps' rates isn't a film's selectivity. This method's transition states missed our check against measurements: r²SCAN+rVV10 put 18 of 19, mostly of small molecules on silicon and metals, lower against the gas than experiments do, and was off by 0.38 eV on average (76% of their mean size, or 3.7 decades in a rate at 250 °C), and rev-vdW-DF2 by 0.30 eV (59%). A second check judged r²SCAN+rVV10's mean errors by pass marks that we fixed beforehand. Its measurements are mostly of small molecules, and its desorptions mostly of weakly bound ones, near 200 K. The 55 free-energy barriers to desorption from metals were 22% off, mostly too high, which passes, but is no better than guessing one value for all (rev-vdW-DF2 was 30% off, mostly too low, and misses). Without Au and Ag r²SCAN+rVV10's error is 32%, which would miss. The 31 on bare oxides and graphite were 18% off, which passes (rev-vdW-DF2 was 29% off, and misses). The 20 prefactors of desorption were 1.5 decades off, mostly too high, which only just passes, but is no better than guessing one value for all. The 16 free-energy barriers to a first reaction on metals were 26% off, mostly too low, which misses (rev-vdW-DF2 was 26% off, mostly too low, and misses). The 14 free-energy barriers to a layer's decomposition on metals were 51% off, mostly too high, which misses, and is no better than guessing one value for all (rev-vdW-DF2 was 50% off, and misses). The worst was four times too high, in a perfect layer that left its fragments no free site, and 3 more layers gave no value. The 10 chances that a precursor reacts at a collision were 4.2 decades off, too high in 8, which misses, and is no better than guessing one value for all (rev-vdW-DF2 was 4.0 decades off, too high in 8, and misses). About half of those references are our estimates from the dose that saturates a face, whereas the calculation is for its best site. The 12 chances that H₂ or CH₄ reacts at a collision with a metal were 1.6 decades off, too high in 12, which passes (rev-vdW-DF2 was 1.0 decades off, too high in 10, and passes). The 43 full layers' densities were 27% off, which misses. On metals the outcome was right for 42 of 43 molecules that react on heating, and 18 of 27 that leave whole, which misses. Another 5 of its slowest cases hadn't ended. No rate was checked for a precursor of Mo, Ru or Hf, on a native oxide, or for any precursor on a layer. The Si₃N₄ slab isn't in its lowest form. The values here count from the slab as it was prepared, unless they say otherwise.", "definitions": "Energies are electronic ones, in eV, with no zero-point term. A binding energy, a top and a reaction energy count from the surface and the molecule apart, and are negative where they lie lower. A reaction's top is its highest saddle, or what stands in for one, and its products may lie higher still. Its barrier is that top above the whole molecule's bound state, as it's given. No barrier was searched between that state and the gas or a path's start, so the desorption barrier is taken as the binding's size. A reaction's values are those of the site where its path was followed, and its product may lie lower at another. A table of the fastest reaction's rates takes each method's own fastest at each temperature. But on a layer each reaction's way in from the gas was followed too, and gives the top where it's the harder step. A layer's loss counts from the intact layer, with any co-reactant apart. It's that of one of the better-held molecules, so a weaker one may go sooner, and the last ones later. A method that has no value for it is given r²SCAN+rVV10's in the fates. Those and the uptakes are a freshly dosed layer's, before any co-reactant. A star marks what is bound to the surface, and ·H a molecule or ligand that has taken up a hydrogen.", "rates": {"about": "Rates are by transition-state theory, from each named method's energies on r²SCAN+rVV10's structures, with a value for each temperature. The spread is the range of the methods' logarithms. rev-vdW-DF2 and optB88-vdW are close kin, so their agreement shows little. Gases are ideal, with their translation, rigid rotation, symmetry number and spin. Calculated vibrations are r²SCAN+rVV10's harmonic ones, of the whole molecule and of the surface's light atoms that it engages. A small imaginary one counts as real, and any under 50 cm⁻¹ is raised to that. Vibrations from the clean face are r²SCAN+rVV10's harmonic ones for the same sort of state without the inhibitor, so they leave out any entropy that crowding takes. Estimated vibrations come from a rule of ours, which turns a gas's rigid motions into soft vibrations and is fitted to calculated ones, so their prefactors are only typical ones. On 919 calculated states, most of them outside that fit, it misses the free energy's thermal part by 12% on average (about 13-fold in a rate at 280 °C), and by far more with bulky ligands, so it's shifted to match a like calculated state where there is one. Every site is taken to cover 0.2 nm², to match the calculated one, to ignore its neighbours and to trap each molecule that strikes it while it's empty. Desorption follows from that by detailed balance. “At once” marks a constant over kT/h, about 10¹³ s⁻¹, where this theory fails and no spread is given. A reaction's rate is how fast an unreacted site is converted for good, if that were its only reaction. A product can fall back until its by-product leaves, or until a further step uses it up, which is assumed to take a second. Only the time that a site spends unreacted is counted, so a rate can exceed that step's. A reaction with no barrier, whose product lies below the bound molecule, is taken straight from the gas, with no wait as that molecule, so its rate is an upper limit. A layer's group that leaves as a molecule counts as lost only once it's in the gas. An H atom that splits off an arriving molecule on a metal is assumed not to return. The rate includes the wait for a molecule, so it can't exceed the collisions, and methods that all reach that limit may still differ on the barrier. Tunnelling, other conformers and a weakly bound molecule's free gliding are left out, so the spread isn't the whole error. These are single steps on an ideal face, and not rates of growth.", "celsius": [250, 400, 550], "pressures_Pa": {"inhibitor": 100, "co-reactant": 100}}, "surfaces": {"Mo(110)": {"is": "bare Mo(110)", "work_function_eV": {"r²SCAN+rVV10": 4.74}}, "Si₃N₄": {"is": "amorphous Si₃N₄ with 4.3 NH₂ and 4.3 NH per nm²", "note": "This is one patch of 1.2 nm² of one glass, whose sites differ from each other and from other patches'. Its top has tetrahedra that share an edge, which may be unusually reactive.", "slab's_band_edges_from_the_vacuum_eV": {"r²SCAN+rVV10": {"highest_filled": -4.53, "lowest_empty": -0.76}, "HSE06-D3(BJ)": {"highest_filled": -5.15, "lowest_empty": -0.75}}}}, "precursor_on_the_clean_surfaces": {"Mo(110)": {"cell": "1.12 nm², 64 atoms before the gas, 3×3 k-points and 510 eV", "doubts": ["Some of these results are doubtful; see the notes after them."], "whole_molecule": {"held_by": "4 bonds between its Mo and the face's Mo and 8 bonds between its Cl and the face's Mo", "shortest_distances_Å": {"its Mo to the face's Mo": 2.58, "its Cl to the face's Mo": 2.41}, "its_most_stretched_bond": "Mo–Cl, by 16%", "bader_charge_of_the_bound_molecule_e": -1.8, "binding_energy_eV": {"r²SCAN+rVV10": -6.78, "rev-vdW-DF2": -6.31, "optB88-vdW": -6.23, "spread": "0.55 eV (8%)"}, "vibrations": "calculated", "desorption": {"log10_prefactor_per_second_at_400_C": 17.4, "log10_rate_constant_per_second": {"r²SCAN+rVV10": [-46.6, -32.3, -23.3], "rev-vdW-DF2": [-42.0, -28.8, -20.4], "optB88-vdW": [-41.3, -28.2, -19.9], "spread": [5.3, 4.1, 3.4]}}}, "fastest_reaction_by_r²SCAN+rVV10_at_400_C": {"equation": "MoCl₅ → MoCl₄* + Cl*", "doubts": ["Some of these results are doubtful; see the notes after them."], "sort": "scission of its Mo–Cl bond", "bader_charge_of_the_gas's_atoms_at_its_end_e": -2.19, "reaction_energy_eV": {"r²SCAN+rVV10": -7.56, "rev-vdW-DF2": -6.98, "optB88-vdW": -6.85, "spread": "0.71 eV (9%)"}, "vibrations": "calculated", "notes_on_the_results": {"doubts": ["No barrier was found on the path to its product, so its rate is an upper limit."]}}, "notes_on_the_results": {"doubts": ["The search for poses also met a reacted state (MoCl₅ → MoCl₃* + Cl* + Cl*) at about -7.7 eV in r²SCAN+rVV10, below the bound molecule and every product on the surface that is given. No path to it is given, so the molecule may be held more firmly than these values and rates suggest."]}}, "Si₃N₄": {"cell": "1.16 nm², 105 atoms before the gas, 1×1 k-points and 510 eV", "doubts": ["Some of these results are doubtful; see the notes after them."], "whole_molecule": {"held_by": "1 bond between its Mo and the face's N and 2 hydrogen bonds between its Cl and the face's H", "shortest_distances_Å": {"its Mo to the face's N": 1.88, "its Cl to the face's H": 2.08}, "its_most_stretched_bond": "Mo–Cl, by 10%", "bader_charge_of_the_bound_molecule_e": -0.68, "binding_energy_eV": {"r²SCAN+rVV10": -2.49, "rev-vdW-DF2": -2.27, "optB88-vdW": -2.47, "HSE06-D3(BJ)": -2.83, "spread": "0.56 eV (22%)"}, "vibrations": "calculated", "desorption": {"log10_prefactor_per_second_at_400_C": 18.3, "log10_rate_constant_per_second": {"r²SCAN+rVV10": [-4.3, 0.8, 3.9], "rev-vdW-DF2": [-2.2, 2.4, 5.2], "optB88-vdW": [-4.1, 0.9, 4.1], "HSE06-D3(BJ)": [-7.5, -1.8, 1.9], "spread": [5.3, 4.2, 3.3]}}}, "fastest_reaction_by_r²SCAN+rVV10_at_400_C": {"equation": "N–H* + MoCl₅ → N–MoCl₄* + HCl", "sort": "exchange of its Cl with the face's N–H", "lengths_at_its_top_Å": {"N–H, parting": 3.25, "Mo–Cl, parting": 3.53, "Mo–N, forming": 1.92}, "vibrations": "calculated", "log10_prefactor_per_second_at_400_C": 12.4, "notes_on_the_results": {"doubts": ["At its path's end the HCl has given its proton to another atom, so its desorption energy includes its forming again."]}}, "other_reactions": [{"equation": "MoCl₅ → MoCl₅*, with new covalent bonds", "r²SCAN+rVV10": {"reaction_energy_eV": -1.59}, "notes_on_the_results": {"doubts": ["At 400 °C its product mostly falls back."]}}], "notes_on_the_results": {"doubts": ["One of the face's protons moved to, or well towards, another atom under the bound molecule. The binding includes that, and no barrier to it was searched for."]}}}, "inhibitor_on_the_clean_surfaces": {"Mo(110)": {"cell": "1.12 nm², 64 atoms before the gas, 3×3 k-points and 540 eV", "doubts": ["Some of these results are doubtful; see the notes after them."], "whole_molecule": {"held_by": "2 bonds between its Si and the face's Mo and 4 bonds between its O and the face's Mo", "shortest_distances_Å": {"its Si to the face's Mo": 2.6, "its O to the face's Mo": 2.15}, "its_most_stretched_bond": "Si–O, by 22%", "bader_charge_of_the_bound_molecule_e": -0.93, "binding_energy_eV": {"r²SCAN+rVV10": -2.03, "rev-vdW-DF2": -1.76, "optB88-vdW": -1.78, "spread": "0.27 eV (13%)"}, "vibrations": "calculated", "desorption": {"log10_prefactor_per_second_at_400_C": 21.2, "log10_rate_constant_per_second": {"r²SCAN+rVV10": [2.4, 6.6, 9.3], "rev-vdW-DF2": [5.0, 8.6, 10.9], "optB88-vdW": [4.8, 8.5, 10.8], "spread": [2.6, 2.0]}}}, "fastest_reaction_by_r²SCAN+rVV10_at_400_C": {"equation": "Si(nPr)(OMe)₃ → SiC₅H₁₃O₂* + CH₂O* + H*, in which further bonds part too", "doubts": ["Some of these results are doubtful; see the notes after them."], "sort": "scission of one of its C–H bonds", "bader_charge_of_the_gas's_atoms_at_its_end_e": -1.97, "barrier_eV": {"r²SCAN+rVV10": 0.44, "rev-vdW-DF2": 0.41, "optB88-vdW": 0.47, "spread": "0.06 eV (14%)"}, "top_eV": {"r²SCAN+rVV10": -1.59, "rev-vdW-DF2": -1.36, "optB88-vdW": -1.31, "spread": "0.28 eV (18%)"}, "reaction_energy_eV": {"r²SCAN+rVV10": -3.41, "rev-vdW-DF2": -3.03, "optB88-vdW": -2.95, "spread": "0.46 eV (13%)"}, "vibrations": "calculated and estimated", "log10_prefactor_per_second_at_400_C": 13.3, "notes_on_the_results": {"doubts": ["Bonds other than its own changed too, and the energies include that.", "Its reaction energy is that of a lower form of the product, to which no way was calculated."]}}, "log10_rate_of_the_fastest_reaction_per_site_per_second": {"r²SCAN+rVV10": [5.3, 5.2, 5.2], "rev-vdW-DF2": [5.3, 5.2, 5.0], "optB88-vdW": [5.3, 5.2, 4.9], "spread": [0.0, 0.0, 0.3]}, "other_reactions": [{"equation": "Si(nPr)(OMe)₃ → Si(nPr)(OMe)₂* + OMe*", "doubts": ["Some of these results are doubtful; see the notes after them."], "r²SCAN+rVV10": {"top_eV": -2.22, "reaction_energy_eV": -3.01}, "notes_on_the_results": {"doubts": ["Another proposed path, which might be lower, came to nothing in DFT.", "Its reaction energy is that of a lower form of the product, to which no way was calculated."]}}], "notes_on_the_results": {"doubts": ["The bound molecule has a bond far longer than in the gas (Si–O, by 22%), so it's only loosely called whole."]}}, "Si₃N₄": {"cell": "1.16 nm², 105 atoms before the gas, 1×1 k-points and 540 eV", "whole_molecule": {"held_by": "3 hydrogen bonds between its O and the face's H", "shortest_distances_Å": {"its O to the face's H": 2.13}, "bader_charge_of_the_bound_molecule_e": -0.01, "binding_energy_eV": {"r²SCAN+rVV10": -0.92, "rev-vdW-DF2": -0.81, "optB88-vdW": -1.1, "HSE06-D3(BJ)": -0.98, "ωB97M-V": -1.02, "spread": "0.29 eV (32%)"}, "vibrations": "calculated", "desorption": {"log10_rate_constant_per_second": {"r²SCAN+rVV10": [11.8, "at once", "at once"], "rev-vdW-DF2": [12.9, "at once", "at once"], "optB88-vdW": [10.1, 12.2, "at once"], "HSE06-D3(BJ)": [11.3, 13.1, "at once"], "ωB97M-V": [10.9, 12.8, "at once"], "spread": [2.8, null, null]}}}, "fastest_reaction_by_r²SCAN+rVV10_at_400_C": {"equation": "N–H* + Si(nPr)(OMe)₃ → N–Si(nPr)(OMe)₂* + MeOH", "sort": "exchange of its OMe with the face's N–H", "lengths_at_its_top_Å": {"N–H, parting": 1.06, "Si–O, parting": 2.54, "H–O, forming": 1.56, "Si–N, forming": 1.83}, "barrier_eV": {"r²SCAN+rVV10": 1.37, "rev-vdW-DF2": 1.28, "optB88-vdW": 1.34, "HSE06-D3(BJ)": 1.37, "ωB97M-V": 1.48, "spread": "0.20 eV (15%)"}, "top_eV": {"r²SCAN+rVV10": 0.45, "rev-vdW-DF2": 0.47, "optB88-vdW": 0.24, "HSE06-D3(BJ)": 0.4, "ωB97M-V": 0.47, "spread": "0.23 eV (51%)"}, "reaction_energy_with_the_by_product_in_the_gas_eV": {"r²SCAN+rVV10": -0.14, "rev-vdW-DF2": -0.08, "optB88-vdW": -0.25, "HSE06-D3(BJ)": -0.33, "ωB97M-V": -0.2, "spread": "0.25 eV (179%)"}, "desorption_barrier_of_the_by_product_eV": {"r²SCAN+rVV10": 0.53, "rev-vdW-DF2": 0.48, "optB88-vdW": 0.59, "HSE06-D3(BJ)": 0.5, "ωB97M-V": 0.55, "spread": "0.11 eV (21%)"}, "vibrations": "calculated", "log10_prefactor_per_second_at_400_C": 10.9}, "log10_rate_of_the_fastest_reaction_per_site_per_second": {"r²SCAN+rVV10": [-8.2, -7.2, -6.5], "rev-vdW-DF2": [-8.5, -7.4, -6.6], "optB88-vdW": [-6.2, -5.6, -5.2], "HSE06-D3(BJ)": [-7.7, -6.8, -6.2], "ωB97M-V": [-8.4, -7.3, -6.6], "spread": [2.3, 1.8]}}}, "inhibitor_layers": {"Mo(110)": {"form": "a layer of SiC₅H₁₃O₂ and CH₂O from Si(nPr)(OMe)₃, held by Si–Mo and O–Mo bonds (Si(nPr)(OMe)₃ → SiC₅H₁₃O₂* + CH₂O* + ½ H₂)", "doubts": ["Some of these results are doubtful; see the notes after them."], "molecules_in_the_cell": 3, "molecules_per_nm2": 2.0, "height_Å": 6.0, "bonds_to_the_face_of_its_largest_fragment": {"Si–Mo": {"for_each_molecule": 1.0, "mean_Å": 2.5}, "O–Mo": {"for_each_molecule": 1.7, "mean_Å": 2.25}}, "share_of_the_face_hidden_from_above": 0.97, "widest_opening_from_above_Å": 0.8, "widest_opening_with_one_missing_Å": 4.0, "energy_of_adding_the_first_eV": {"r²SCAN+rVV10": -2.9, "rev-vdW-DF2": -2.66, "optB88-vdW": -2.62, "spread": "0.28 eV (10%)"}, "loss_by_heat": {"equation": "C₅H₁₃O₂Si* → C₃H₇* + C₂H₆O₂Si*", "doubts": ["Some of these results are doubtful; see the notes after them."], "top_eV": {"r²SCAN+rVV10": 0.88, "rev-vdW-DF2": 0.86, "optB88-vdW": 0.97, "spread": "0.11 eV (12%)"}, "reaction_energy_eV": {"r²SCAN+rVV10": 0.28, "rev-vdW-DF2": 0.32, "optB88-vdW": 0.47, "spread": "0.19 eV (68%)"}, "vibrations": "calculated and estimated", "log10_rate_of_crossing_its_top_per_molecule_per_second": {"r²SCAN+rVV10": [5.1, 6.9, 8.1], "rev-vdW-DF2": [5.3, 7.1, 8.2], "optB88-vdW": [4.3, 6.2, 7.5], "spread": [1.0, 0.9, 0.7]}, "notes_on_the_results": {"doubts": ["By r²SCAN+rVV10 at 400 °C its product mostly falls back, so its rate of crossing is an upper limit on its decomposing by this path.", "A stretch of its way has no located saddle, and a higher one may lie there.", "In C₅H₁₃O₂Si* → C₃H₇* + C₂H₆O₂Si* nothing was followed to the gas. Its products lie where the path ended, which may be far above their lowest places. So the molecule may decompose nearly as fast as it crosses that top.", "Its molecules also rest on the face by a fully bonded N, O or S. Scissions at that atom weren't searched, so the layer may go far sooner than this."]}}, "loss_by_H₂": {"equation": "C₅H₁₃O₂Si* + H₂ → C₅H₁₄O₂Si + H*", "doubts": ["An estimate of a top's vibrations is raised by 0.07 eV at 500 K, which is the median excess of the calculated ones in like losses.", "Some of these results are doubtful; see the notes after them."], "top_eV": {"r²SCAN+rVV10": 0.94, "rev-vdW-DF2": 0.93, "optB88-vdW": 0.92, "spread": "0.02 eV (2%)"}, "reaction_energy_with_the_by_product_in_the_gas_eV": {"r²SCAN+rVV10": 1.07, "rev-vdW-DF2": 1.0, "optB88-vdW": 1.25, "spread": "0.25 eV (23%)"}, "vibrations": "calculated and estimated", "log10_rate_per_molecule_per_second": {"r²SCAN+rVV10": [-6.3, -3.9, -2.4], "rev-vdW-DF2": [-6.1, -3.8, -2.3], "optB88-vdW": [-6.0, -3.7, -2.2], "spread": [0.3, 0.2, 0.2]}, "notes_on_the_results": {"doubts": ["Its top has no imaginary vibration among the atoms that were moved, so it's very flat, or needs more of the face to move.", "Its saddle is very loose, or another motion's.", "A path with a saddle 1.15 eV lower was passed over, for its poorer product or its other stages.", "The layer is crowded, in that its weakest molecule gains 1.0 eV less than a lone one in r²SCAN+rVV10. Any one molecule's loss can relieve that, so a fast loss may only thin the layer."]}}, "notes_on_the_results": {"doubts": ["A lone molecule's first product reacted further as DFT relaxed it, and the layer is of what it became. In a crowded layer that might not happen.", "The program warned of the cell with 4 molecules (density in vacuum)."]}}, "Si₃N₄": {"no_layer": "No layer was built, since by r²SCAN+rVV10 the whole molecule leaves within a second even at 100 °C, and no reaction that was found would leave a lasting product within an hour at 1 kPa and up to 400 °C."}}, "precursor_on_a_full_layer": {"Mo(110)": {"note": "These take the layer as given, though r²SCAN+rVV10 doesn't show it to stay at 250 or 400 or 550 °C.", "cell": "1.54 nm², with 163 atoms in the slab and its layer, 2×2 k-points and a cutoff of 540 eV", "doubts": ["Some of these results are doubtful; see the notes after them."], "not_searched": ["No further reaction was searched, since in the learned potential the precursor reacts freely with the face itself."], "whole_molecule": {"held_by": "the charge that it has traded with the surface, with no bond or hydrogen bond, going by distances", "shortest_distances_Å": {"its Cl to an inhibitor's C": 3.07}, "height_of_its_Mo_above_the_undisturbed_layer's_highest_heavy_atom_Å": 1.0, "bader_charge_of_the_bound_molecule_e": -0.87, "binding_energy_eV": {"r²SCAN+rVV10": -2.21, "rev-vdW-DF2": -1.77, "optB88-vdW": -2.07, "spread": "0.44 eV (20%)"}, "vibrations": "estimated", "desorption": {"log10_prefactor_per_second_at_400_C": 16.8, "log10_rate_constant_per_second": {"r²SCAN+rVV10": [-3.1, 4.2], "rev-vdW-DF2": [1.1, 4.7, 6.9], "optB88-vdW": [-1.7, 2.4, 5.0]}}}, "fastest_reaction_by_r²SCAN+rVV10_at_400_C": {"equation": "MoCl₅ → MoCl₄* + Cl*", "doubts": ["Some of these results are doubtful; see the notes after them."], "sort": "scission of its Mo–Cl bond", "reaction_energy_eV": {"r²SCAN+rVV10": -4.13, "rev-vdW-DF2": -3.59, "optB88-vdW": -3.53, "spread": "0.60 eV (15%)"}, "vibrations": "from the clean face and estimated", "notes_on_the_results": {"doubts": ["No barrier was found on the path to its product, so its rate is an upper limit.", "That nothing hinders its way from the gas is the learned potential's finding alone.", "The search moved inhibitors by up to 2.9 Å across the face, and the energies include that. No barrier to those moves was calculated, so the layer may block more than this shows."]}}, "log10_rate_of_the_fastest_reaction_per_site_per_second": {"r²SCAN+rVV10": [4.1, 4.1, 4.0], "rev-vdW-DF2": [4.1, 4.1, 4.0], "optB88-vdW": [4.1, 4.1, 4.0], "spread": [0.0, 0.0, 0.0]}, "notes_on_the_results": {"doubts": ["The bound precursor is partly or wholly an ion, with no bond to the face or the layer. Such ions repel, so this binding holds only for about one to a cell, and doesn't show that they would fill the sites. No hybrid checked that transfer of charge, which semilocal functionals tend to overstate."]}}}, "precursor_on_a_layer_with_one_molecule_missing": {"Mo(110)": {"note": "These take the layer as given, though r²SCAN+rVV10 doesn't show it to stay at 250 or 400 or 550 °C.", "cell": "1.54 nm², with 138 atoms in the slab and its layer, 2×2 k-points and a cutoff of 540 eV", "doubts": ["Some of these results are doubtful; see the notes after them."], "not_searched": ["No further reaction was searched, since in the learned potential the precursor reacts freely with the face itself."], "whole_molecule": {"held_by": "bonding of its Mo to the face's Mo and bonding of its Cl to the face's Mo", "shortest_distances_Å": {"its Mo to the face's Mo": 2.53}, "bader_charge_of_the_bound_molecule_e": -2.09, "binding_energy_eV": {"r²SCAN+rVV10": -7.05, "rev-vdW-DF2": -6.55, "optB88-vdW": -6.53, "spread": "0.52 eV (7%)"}, "vibrations": "estimated", "desorption": {"log10_prefactor_per_second_at_400_C": 18.1, "log10_rate_constant_per_second": {"r²SCAN+rVV10": [-48.5, -33.7, -24.3], "rev-vdW-DF2": [-43.8, -30.0, -21.2], "optB88-vdW": [-43.6, -29.8, -21.1], "spread": [4.9, 3.9]}}}, "fastest_reaction_by_r²SCAN+rVV10_at_400_C": {"equation": "MoCl₅ → its products* (Mo–Cl parted)", "doubts": ["Some of these results are doubtful; see the notes after them."], "sort": "the reaction of a pose as DFT relaxed it", "reaction_energy_eV": {"r²SCAN+rVV10": -7.41, "rev-vdW-DF2": -6.87, "optB88-vdW": -6.8, "spread": "0.61 eV (8%)"}, "vibrations": "estimated", "notes_on_the_results": {"doubts": ["No barrier was found on the path to its product, so its rate is an upper limit.", "That nothing hinders its way from the gas is the learned potential's finding alone."]}}, "log10_rate_of_the_fastest_reaction_per_site_per_second": {"r²SCAN+rVV10": [4.1, 4.1, 4.0], "rev-vdW-DF2": [4.1, 4.1, 4.0], "optB88-vdW": [4.1, 4.1, 4.0], "spread": [0.0, 0.0, 0.0]}, "other_reactions": [{"equation": "MoCl₅ → MoCl₄* + Cl*", "r²SCAN+rVV10": {"top_eV": -6.91, "reaction_energy_eV": -7.22}, "notes_on_the_results": {"doubts": ["At 400 °C its product mostly falls back."]}}], "notes_on_the_results": {"doubts": ["The search took the layer to a lower form. Relaxed alone in r²SCAN+rVV10, it lies 0.23 eV lower for the bound precursor, and that energy counts from it. No barrier to the layer's change was calculated."]}}}, "comparison": {"about": "These are calculated steps on ideal slabs, and no forecast of whether or where a film grows, even where the methods agree. A rule that we built on such steps called 22 of 50 published cases of selective deposition rightly (44%), where always saying “no selectivity” gets 25. What follows comes from the same states as the rates above. The precursor's uptake is how often an empty site gains it for at least a second. Where the bound molecule stays that long, every collision is assumed to count, less any that a calculated saddle before that state turns back. Otherwise it's the collisions times the chance of its likeliest reaction that leaves its central atom there. It has a range where a product can fall back or carry that atom off, or where the whole molecule, if it ignored its neighbours, would fill most sites but leaves within a second, as the further step that uses that state up takes a second or no time. Where r²SCAN+rVV10 has a by-product leave within that second, its calculated exit is the further step, and gives no range. By our own criterion the inhibitor stays where a lone molecule takes the layer's form within 100 s at 100 Pa, and then can't return to the gas within a second. A form that loses an H to a metal, or an acidic one to a bare metallic nitride's N or a metal's adsorbed O (whose hop to the metal is assumed), stays instead unless it's over 0.2 eV uphill in free energy, with that H adsorbed or gone as H₂ at 0.1 Pa, and always where we lack the H's energy. The layer is then taken to be complete, unless heat removes one of its molecules, or takes one over the top of a scission on a metal (other than a β hydrogen's), within a second, which may only thin it, and the precursor then has no rate. Nor has it where a form that wouldn't last crosses such a top, or loses one of two fragments other than H, sooner than it returns to the gas. Otherwise, where no form stays the surface is taken to be clean, though a few molecules may still break there, and where only another form does, whose layer wasn't calculated, the precursor has no rate. A layer is full by our own cut-off on what a further molecule gains, and a missing molecule's site is as it was before the inhibitor came. Further bonds, cross-links and reactions of a molecule's leftover ligands are left out, and only a few sorts of loss were searched. A form that has given off a by-product is assumed not to return, though on a hydroxylated oxide it might, by taking a neighbouring OH's proton.", "the_inhibitor's_fate": {"Mo(110)": {"note": "These leave out a possible way of decomposing, which wasn't searched.", "r²SCAN+rVV10": ["thins or decomposes", "thins or decomposes", "thins or decomposes"], "rev-vdW-DF2": ["thins or decomposes", "thins or decomposes", "thins or decomposes"], "optB88-vdW": ["thins or decomposes", "thins or decomposes", "thins or decomposes"]}, "Si₃N₄": {"r²SCAN+rVV10": ["reacts too slowly to stay", "reacts too slowly to stay", "reacts too slowly to stay"], "rev-vdW-DF2": ["reacts too slowly to stay", "reacts too slowly to stay", "reacts too slowly to stay"], "optB88-vdW": ["reacts too slowly to stay", "reacts too slowly to stay", "reacts too slowly to stay"], "HSE06-D3(BJ)": ["reacts too slowly to stay", "reacts too slowly to stay", "reacts too slowly to stay"], "ωB97M-V": ["reacts too slowly to stay", "reacts too slowly to stay", "reacts too slowly to stay"]}}, "log10_of_the_precursor's_uptake_on_Mo(110)_over_that_on_Si₃N₄": {"without the inhibitor": {"r²SCAN+rVV10": [0.0, 0.1, 0.5], "rev-vdW-DF2": [0.0, 0.5, "0.4 to 1.4"], "optB88-vdW": [0.0, 0.0]}}, "at_400_C": {"the inhibitor": "By r²SCAN+rVV10, on Mo(110) the inhibitor thins or decomposes, and on Si₃N₄ it reacts too slowly to stay. On Mo(110) heat breaks up a better-held molecule of the layer in very roughly 10^-7 s (C₅H₁₃O₂Si* → C₃H₇* + C₂H₆O₂Si*, +0.3 eV), though its fragments may rejoin. What that leaves can differ from the calculated gap. On Mo(110) the layer is of what a lone molecule went on to become (Si(nPr)(OMe)₃ → SiC₅H₁₃O₂* + CH₂O* + ½ H₂) after scission of one of its C–H bonds, which might not happen in a crowd.", "without the inhibitor": "By r²SCAN+rVV10, on Mo(110) the precursor binds by 6.8 eV and stays, and is assumed to be taken up at every collision, which is an upper limit, as any barrier on its way in is left out. On Si₃N₄ the precursor is taken up by reacting (N–H* + MoCl₅ → N–MoCl₄* + HCl), at about 10^4 s⁻¹. On Si₃N₄ that uptake is an empty site's, but most sites hold the whole molecule, and so react at about 10^2 s⁻¹. Its calculated uptake is within tenfold on the two by all 3 methods. It's over 1 s⁻¹ on both by all 3 methods."}}, "run_times": {"about": "Measured hours of all the calculations that this pair draws on, most of which other records share. A card is a GPU.", "programs": ["dft", "dft", "PET-MAD-S 1.6.0", "simple-dftd3 1.7"], "r²SCAN+rVV10": {"core_hours": 1851.84, "card_hours": 0.33}, "rev-vdW-DF2": {"core_hours": 166.29}, "optB88-vdW": {"core_hours": 144.72}, "HSE06-D3(BJ)": {"core_hours": 0.07, "card_hours": 0.09}, "ωB97M-V": {"core_hours": 0.09, "card_hours": 0.05}, "searches, and other runs": {"core_hours": 318.84, "card_hours": 0.14}}}